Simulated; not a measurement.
{"property": "XPS core-level shifts at a defect", "host": "zinc-blende AlAs", "formula": "AlAs", "space_group": "F-43m", "defect": "O on a site of As next to an interstitial H", "symbol": "O_As–H_i(0)", "charge": 0, "series": ["Core-level shifts of O in zinc-blende AlAs", "Core-level shifts of the host's atoms around a guest on a site of As next to an interstitial H in zinc-blende AlAs"], "method": "Every value is calculated by DFT, and not measured, in the plane-wave PAW program VASP 6.6.1. The cell has 216 sites, on a lattice from r²SCAN in our DFT code, with one mean-value k-point, a cutoff of 410 eV and the PAW files Al_GW, As_GW, H and O. The start is the lowest state of this charge in an earlier search of many sites, shapes and spins, in r²SCAN and HSE06. Its relaxation is in the meta-GGA r²SCAN, as a closed shell. That state's bonds, charges and core levels are used to choose at most three atoms, within 5.5 Å of the defect. On that structure, r²SCAN, the screened hybrid HSE06 and the GGA PBEsol give each one's binding energy as the difference of two total energies (ΔSCF), without and with a whole core hole. Its electron leaves the cell, the valence electrons relax, and the atoms and the other core electrons are held. The hole has no spin, and there is no spin–orbit coupling. Such an energy holds a constant of the PAW file, so only its shift is given, from a reference in the same supercell. Our own code aligns each cell with the perfect one by its far atoms' core levels, and takes out the potential of a charged defect's images, as Kumagai and Oba's point charges (Phys. Rev. B 89, 195205) in the crystal's calculated static permittivity. Bader charges are from critic2, with the smooth valence density summed in the whole density's basins, so they can differ from all-electron ones. The warm-ups start from neutral atoms' density, which in a charged cell draws a harmless warning from VASP's mixer (BRMIX).", "definitions": "A positive shift is to a higher binding energy. It's that between two peaks of one sample, with one Fermi level, in the limit of few defects. A defect that moves the Fermi level also moves all the peaks together, which isn't counted. A charged defect's own potential is counted, with no screening by free carriers or by a nearby defect of the other sign. The initial-state part is from the Kohn–Sham core level in the ground state, and the screening part is the rest, which is negative where the electrons screen the hole better than at the reference. The final state is the one that an SCF with a closed shell reached, and there are no satellites, widths or intensities. Few atoms lie beside a dilute defect, so a shift doesn't show that its peak could be seen. A small v is a vacancy.", "lab_check": "This method missed its lab check, whose mark was a mean miss of 25%. On 36 shifts of a host's atom with one or two known bonds changed, r²SCAN's mean miss was 0.63 eV, or 56% of the measured shifts' mean size (59% in HSE06 and 52% in PBEsol). Of the 34 that were measured at 0.3 eV or more, it gave 33 the right sign and 1 almost no shift, but it gave the smaller shift of Si–H in silicon the wrong sign. All are lines of O, C, Si, Ge or As, so no metal's line was checked, and none was measured at a lone defect in a bulk crystal. They are of the same bond at a surface, at an interface or in a film, where its strain, screening and charge differ. Our shift was too large in 13 of the 14 where our defect was charged (mostly O–H), and too small in 15 of the 22 where it was neutral. On 6 shifts between two forms of a guest, mostly in heavily doped or implanted samples, r²SCAN's mean miss was 2.55 eV (89%), with every sign right. Most of that miss is from two shifts in SiO₂ between forms of opposite charge, which it made about 2.5 times too large.", "known_error": "In our tests in r²SCAN, a cell about twice as large moved 35 shifts at 16 charged defects by a mean 0.02 eV (1.5% of their mean size) and at most 0.08, and 12 shifts at 6 neutral ones by a mean 0.04 eV (6%) and at most 0.15, at a deep defect in silicon. A cutoff of 600 eV with harder PAW files for the light elements moved 20 shifts by a mean 0.01 eV (0.7%). Like atoms' core levels in the perfect cells differ by up to 0.04 eV, and mostly by under 0.01, so a shift of under 0.1 eV means little. Searching 61 defects again, with three times the random moves, found a lower state at 7 of their 183 stable charges (4%).", "notes": ["H has no core level.", "With one k-point, atoms that should be alike beside a deep defect in silicon can differ in their places and shifts, and the most shifted of them is the one given. This host has shown the same error.", "In our tests on a few gas molecules, the frozen core of this PAW file for Al put two Al 2p shifts a mean 0.15 eV (12%) off all-electron ΔSCF's in PySCF.", "This PAW file for As freezes the shallow 3d shell that holds the hole, which can put its shifts off, above all beside O or F. "], "lines": [{"line": "O 1s", "atom": "O1", "which": "the defect's own O", "neighbours_in_r²SCAN": "3 Al at 1.87 to 1.96 Å", "Bader_charge_in_r²SCAN_e": -1.72, "against": "the line of O_As(+1) in the same crystal", "shift_eV": {"r²SCAN": -0.62, "HSE06": -0.62, "PBEsol": -0.55}, "agreement_between_methods": "The three methods agree on the sign. They span 0.07 eV, or 12% of their mean size.", "parts_in_r²SCAN_eV": {"initial_state": -0.74, "screening": 0.12}, "alignment_and_images_included_in_r²SCAN_eV": -0.22, "reference_sites_in_r²SCAN": [{"neighbours": "3 Al at 1.93 Å", "Bader_charge_e": -1.73}]}, {"line": "Al 2p", "atom": "Al4", "which": "the Al whose bonds the defect changes most, or one of several such, which is on or near a site of its own, 1.9 Å from the nearest part of the defect", "neighbours_in_r²SCAN": "1 H at 1.87 Å, 1 O at 1.96 Å and 3 As at 2.55 to 2.59 Å", "Bader_charge_in_r²SCAN_e": 2.12, "against": "the line of Al in the perfect crystal", "shift_eV": {"r²SCAN": 0.96, "HSE06": 1.0, "PBEsol": 0.85}, "agreement_between_methods": "The three methods agree on the sign. They span 0.15 eV, or 16% of their mean size.", "parts_in_r²SCAN_eV": {"initial_state": 0.84, "screening": 0.12}, "alignment_and_images_included_in_r²SCAN_eV": -0.02, "reference_sites_in_r²SCAN": [{"neighbours": "4 As at 2.46 Å", "Bader_charge_e": 1.99}]}, {"line": "As 3d", "atom": "As17", "which": "of the As at and around the defect, the one with the largest initial-state shift, which is on or near a site of its own, 3.8 Å from the nearest part of the defect", "neighbours_in_r²SCAN": "4 Al at 2.47 to 2.50 Å", "Bader_charge_in_r²SCAN_e": -1.98, "against": "the line of As in the perfect crystal", "shift_eV": {"r²SCAN": 0.12, "HSE06": 0.12, "PBEsol": 0.11}, "agreement_between_methods": "The three methods agree on the sign. They span 0.01 eV, or 9% of their mean size.", "parts_in_r²SCAN_eV": {"initial_state": 0.15, "screening": -0.03}, "alignment_and_images_included_in_r²SCAN_eV": -0.02, "reference_sites_in_r²SCAN": [{"neighbours": "4 Al at 2.46 Å", "Bader_charge_e": -1.99}]}], "structure_in_r²SCAN": {"shape": "One O lies 0.81 Å from a 4-fold site of As, with 3 Al at 1.87 to 1.96 Å and 1 H at 2.30 Å. One H lies between the sites, with 2 Al at 1.68 to 1.87 Å. Those two atoms are 2.30 Å apart.", "largest_force_eV_per_Å": 0.03, "triplet_above_the_closed_shell_at_this_structure_and_k_point_eV": 2.03, "nearest_and_most_shifted_atoms": {"columns": "atom, x, y and z (Å from the defect's middle), Bader charge (e), and initial-state shift (eV; Al 2p, As 3d and O 1s) from its own site in the perfect crystal, or for one of the defect's own atoms from its reference", "rows": ["O1 -1.066 -0.303 0.304 -1.72 -0.74", "H2 1.066 0.303 -0.303 -0.78 –", "Al3 1.302 1.479 -1.478 +2.02 +0.03", "Al4 0.638 -0.981 0.982 +2.12 +0.84", "Al5 -1.860 -1.221 -1.118 +2.11 +0.59", "Al6 -1.859 1.119 1.222 +2.11 +0.59", "As7 2.512 0.061 -3.011 -2.00 -0.07", "As8 2.512 3.011 -0.060 -2.00 -0.07", "As9 2.265 -2.637 -0.075 -1.95 -0.01", "As10 2.265 0.076 2.637 -1.95 -0.01", "As11 -0.432 -2.650 2.651 -1.95 -0.10", "As12 -3.341 -2.802 -0.011 -2.00 -0.06", "As13 -3.341 0.012 2.803 -2.00 -0.06", "Al14 3.817 -1.363 -1.500 +1.99 -0.08", "Al15 3.817 1.501 1.364 +1.99 -0.08", "As16 -3.218 0.054 -2.783 -1.98 +0.08", "As17 -0.365 2.798 -2.797 -1.98 +0.15", "As18 -0.482 -2.619 -2.742 -1.96 +0.12", "As19 -0.483 2.743 2.620 -1.96 +0.12", "Al20 -1.874 -4.182 1.391 +1.99 -0.10", "Al21 -1.874 -1.390 4.183 +1.99 -0.10"]}, "references": {"O_As(+1)": "One O lies 0.59 Å from a 4-fold site of As, with 3 Al at 1.93 Å."}, "primitive_cell_Å": ["2.8394 -2.8394 0.0000", "-2.8394 0.0000 -2.8393", "2.8394 2.8394 0.0000"], "supercell_matrix": [[-3, -6, -3], [-3, 0, 3], [-3, 0, -3]], "nearest_image_Å": 17}, "run_times": ["r²SCAN relaxation in VASP, with core levels and a triplet's single point, 2 runs (216 to 217 atoms): 835 to 1,642 s each on 16 vCPUs (AMD EPYC).", "r²SCAN relaxation of the perfect cell in VASP, with core levels (216 atoms): 523 s on 16 vCPUs (AMD EPYC).", "r²SCAN single point in VASP, and its Bader charges in critic2, 3 runs (216 to 217 atoms): 444 to 721 s each on 16 vCPUs (AMD EPYC).", "r²SCAN single points without a core hole and with each, in VASP, from a semilocal warm-up, 4 runs (216 to 217 atoms): 763 to 2,432 s each on 16 vCPUs (AMD EPYC, Intel Xeon).", "HSE06 single point without a core hole, in VASP, from a semilocal warm-up, 3 runs (216 to 217 atoms): 1,238 to 1,572 s each on 16 vCPUs (AMD EPYC).", "HSE06 single point with a core hole, in VASP, from a semilocal warm-up, 6 runs (216 to 217 atoms): 1,424 to 2,755 s each on 16 vCPUs (AMD EPYC).", "PBEsol single points without a core hole and with each, in VASP, from a semilocal warm-up, 4 runs (216 to 217 atoms): 350 to 1,196 s each on 16 vCPUs (AMD EPYC, Intel Xeon).", "PBEsol single point without a core hole, in VASP, from a semilocal warm-up (216 atoms): 235 s on 16 vCPUs (AMD EPYC)."]}